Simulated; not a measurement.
{"formula": "La6Mg2FeCo", "space_group": "R3m", "property": "relaxed structure and formation energy", "method": {"name": "r²SCAN", "program": "dft", "known_error": "On alloys and other crystals with few anions or none in our tests, it missed measured formation enthalpies by 0.05 eV per atom and volumes by 1.5% on average. Its competing phases and elements may have used any of our builds. Put on one zero, their energies agreed within 0.13 meV per atom in nine of ten, but about one magnetic run in fifty ended in another state."}, "notes": ["The hull is built from a list of measured and predicted phases of these elements, in the same method. Most of those were relaxed by a learned potential and then loosely by DFT, which in a few left the potential's cell as it was.", "In our tests the cohesive energies of 22 transition metals missed by 0.4 eV per atom on average, and a compound carries its elements' errors in proportion.", "The states at the Fermi level are averaged over about 0.1 eV.", "A label such as La1 counts that element's sites, in the structure's order.", "Our list of phases has no other structure of this formula, so none was compared.", "r²SCAN puts the magnetic metals Cr, Fe and Co too low in energy beside many of their compounds, so one that has been made can seem unstable, most of all where that element is among its competing phases. In our tests, the formation energies of CoSb, Co₂P, Zr₂Co, HfCo₂, FeGe, FeSi and Cr₃Si lay about 0.1 to 0.2 eV per atom above measured ones, but those of Pt's alloys with Cr or Fe (CrPt₃, FePt, FePt₃ and Fe₃Pt) lay about as far below."], "structure": {"cell": {"a": 7.586, "c": 18.609}, "sites": [["La", "9b", 0.1633, 0.8367, 0], ["La", "9b", 0.1675, 0.8325, 0.499], ["Mg", "3a", 0, 0, 0.1669], ["Mg", "3a", 0, 0, 0.6672], ["Fe", "3a", 0, 0, 0.9349], ["Co", "3a", 0, 0, 0.4133]], "relaxed_in": "r²SCAN", "before_relaxation": {"source": "a calculated one from the Alexandria database", "space_group": "Cm", "cell": {"a": 13.186, "b": 7.608, "c": 7.622, "beta": 125.3}, "sites": [["La", "2a", 0, 0, 0], ["La", "2a", 0.4981, 0, 0.5], ["La", "4b", 0.2489, 0.2467, 0.0013], ["La", "4b", 0.2492, 0.2476, 0.4998], ["Mg", "2a", 0.4989, 0, 0.9999], ["Mg", "2a", 0.9991, 0, 0.5003], ["Fe", "2a", 0.244, 0, 0.2161], ["Co", "2a", 0.7498, 0, 0.756]]}}, "values": {"formation_energy_eV_per_atom": 0.029, "energy_above_hull_meV_per_atom": 132, "cohesive_energy_eV_per_atom": 3.61, "band_gap_eV": 0.0, "states_at_fermi_level_per_eV_per_atom": 1.11, "unenhanced_sommerfeld_coefficient_mJ_per_K2_per_mol_of_atoms": 2.62, "density_g_per_cm3": 5.35, "volume_Å3_per_atom": 30.91, "magnetic_order": "none", "dimensions_of_bonding": 3, "is_polar": true, "nearest_neighbours_Å": {"La–Fe": 2.46, "La–Co": 2.69, "La–Mg": 3.77}, "neighbours": {"La1": "1 Fe at 2.46 Å, 1 Co at 2.69 Å (Fe–La–Co 176°), 8 La (2 at 3.72, 4 at 3.80 and 2 at 3.87 Å) and 4 Mg (1 at 3.78, 2 at 3.79 and 1 at 3.82 Å)", "La2": "1 Co at 2.72 Å, 1 Fe at 2.90 Å (Co–La–Fe 175°), 4 Mg (1 at 3.77, 2 at 3.79 and 1 at 3.83 Å) and 8 La (2 at 3.77, 4 at 3.80 and 2 at 3.81 Å)", "Mg1": "12 La (3 at 3.78, 6 at 3.79 and 3 at 3.82 Å)", "Mg2": "12 La (3 at 3.77, 6 at 3.79 and 3 at 3.83 Å) [cuboctahedron]", "Fe": "6 La (3 at 2.46 and 3 at 2.90 Å) [octahedron, uneven bonds, angles 81 to 98°]", "Co": "6 La (3 at 2.69 and 3 at 2.72 Å) [octahedron]"}, "lowest_mixture_of_other_formulas": [{"formula": "La4Mg", "space_group": "I4/mmm", "share_of_atoms": 0.667, "formation_energy_eV_per_atom": -0.065, "structure_is_from": "the Materials Project"}, {"formula": "FeCo", "space_group": "Pm-3m", "share_of_atoms": 0.2, "formation_energy_eV_per_atom": -0.219, "structure_is_from": "the Materials Project"}, {"formula": "LaMg", "space_group": "Pm-3m", "share_of_atoms": 0.133, "formation_energy_eV_per_atom": -0.125, "structure_is_from": "the Materials Project"}], "energy_above_that_mixture_meV_per_atom": 132}, "notes_on_the_results": {"notes": ["DFT reaches this structure both by itself and after a learned potential has taken the relaxation's first steps. No distortion of lower symmetry was looked for, except any that an order of spins or orbitals brings, so the crystal may be unstable against one.", "The crystal's relaxation began in space group Cm with 10 atoms in the primitive cell, and ended within 0.03 Å of the higher symmetry of space group R3m.", "The formation energy is relative to double hcp La, hcp Mg, ferromagnetic bcc Fe and ferromagnetic fcc Co (lower in r²SCAN than its usual form).", "No lower state came from starting with parallel or opposed spins."]}, "run_times": {"relaxation_and_ground_state": ["The learned potential PET-OMat, first guess at the structure, which DFT may not use (10 atoms): 10 s on 4 vCPUs (AMD EPYC).", "r²SCAN single point, 4 runs (10 atoms): from 32 s (144 k-points, light settings) to 93 s (3×3×3 k-mesh, spin-polarised) on 4 vCPUs (AMD EPYC), summing to 4.1 min.", "r²SCAN single point, 17 runs (spin-polarised, light settings): from 21 s (10 atoms, 144 k-points) to 78 s (10 atoms, 5×5×5 k-mesh) on 16 vCPUs (AMD EPYC), summing to 12 min.", "r²SCAN relaxation, 5 runs (10 atoms): from 16 s (5×5×5 k-mesh, 2 steps) to 53 s (5×5×5 k-mesh, 11 steps) on 16 vCPUs (AMD EPYC), summing to 3.0 min.", "r²SCAN single point with band energies (10 atoms, 144 k-points, bands at 226 k-points): 42 s on 16 vCPUs (AMD EPYC).", "Together these used 4.4 vCPU-hours."]}}